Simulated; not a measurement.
{"formula": "La2CoPd3Ge4", "space_group": "P4mm", "property": "plasma frequency and Fermi velocity", "method": {"name": "r²SCAN", "program": "The DFT code and BoltzTraP2 26.3.1", "known_error": "In our tests on 28 metals, its plasma frequencies missed the measured ones by 13% in the median and were mostly too high, most of all in the magnets Fe and FeSn, at 1.7 and 2.6 times the measured."}, "notes": ["BoltzTraP2 interpolated the bands from 680 irreducible k-points. The sums over the Fermi surface are at 300 K, without spin–orbit coupling. The plasma frequency is Drude's, unscreened. All electrons are taken to have one mean free path λ, which isn't calculated. Correlations that make electrons heavier are left out.", "The remaining notes are on the crystal's structure and ground state.", "r²SCAN puts the magnetic metals Cr, Fe and Co too low in energy beside many of their compounds, so one that has been made can seem unstable, most of all where that element is among its competing phases."], "structure": {"cell": {"a": 4.339, "c": 9.927}, "sites": [["La", "1a", 0, 0, 0], ["La", "1b", 0.5, 0.5, 0.4883], ["Co", "1a", 0, 0, 0.361], ["Pd", "1b", 0.5, 0.5, 0.1239], ["Pd", "2c", 0.5, 0, 0.7397], ["Ge", "1a", 0, 0, 0.5975], ["Ge", "1b", 0.5, 0.5, 0.8715], ["Ge", "2c", 0.5, 0, 0.2562]], "relaxed_in": "r²SCAN", "starting_structure": "a calculated one, made by putting other elements into a structure from the Materials Project or the Crystallography Open Database and relaxing it with the learned potential PET-OMat"}, "values": {"plasma_frequency_eV": 3.81, "rms_fermi_velocity_1e5_m_per_s": 4.12, "resistivity_times_mean_free_path_1e-16_ohm_m2": 14.9, "lowest_plasma_frequency_eV": 2.12, "highest_plasma_frequency_eV": 4.42, "resistivity_times_mean_free_path_along_best_axis_1e-16_ohm_m2": 11.3, "resistivity_times_mean_free_path_along_worst_axis_1e-16_ohm_m2": 41.5}, "ground_state": {"method": "r²SCAN", "program": "dft", "energy_above_hull_meV_per_atom": 16, "magnetic_order": "none"}, "notes_on_the_results": {"notes": ["The plasma frequency is 4.42 eV in the ab plane and 2.12 along c, with a root mean square of 3.81. On their own k-mesh, these sums have 0.61 states per eV and atom at the Fermi level.", "The resistivity times λ is 11.3 × 10⁻¹⁶ Ω m² in the ab plane and 41.5 along c, with a harmonic mean of 14.9."]}, "run_times": {"this_property": ["r²SCAN single point with band energies (10 atoms, 256 k-points, bands at 50 k-points): 34 s on 4 vCPUs (AMD EPYC).", "r²SCAN single point with band energies, 6 runs (10 atoms, 256 k-points): from 15 s (bands at 126 k-points) to 39 s (bands at 320 k-points) on 16 vCPUs (AMD EPYC), summing to 3.1 min.", "BoltzTraP2, band interpolation and Boltzmann transport, 4 runs (10 atoms, 7 bands): from 4 s (50 irreducible k-points) to 6 s (680 irreducible k-points) on 4 vCPUs (AMD EPYC), summing to 18 s.", "Together these used 54 vCPU-minutes."]}}